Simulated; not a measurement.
{"formula": "Cu6InGa", "space_group": "Pmm2", "property": "plasma frequency and Fermi velocity", "method": {"name": "r²SCAN", "program": "The DFT code and BoltzTraP2 26.3.1", "known_error": "In our tests on 28 metals, its plasma frequencies missed the measured ones by 13% in the median and were mostly too high, most of all in the magnets Fe and FeSn, at 1.7 and 2.6 times the measured."}, "notes": ["BoltzTraP2 interpolated the bands from 330 irreducible k-points. The sums over the Fermi surface are at 300 K, without spin–orbit coupling. The plasma frequency is Drude's, unscreened. All electrons are taken to have one mean free path λ, which isn't calculated. Correlations that make electrons heavier are left out."], "structure": {"cell": {"a": 4.249, "b": 5.402, "c": 4.529}, "sites": [["Cu", "1a", 0, 0, 0], ["Cu", "1d", 0.5, 0.5, 0.3733], ["Cu", "2g", 0, 0.2356, 0.5013], ["Cu", "2h", 0.5, 0.2345, 0.8353], ["In", "1b", 0, 0.5, -0.0011], ["Ga", "1c", 0.5, 0, 0.3365]], "relaxed_in": "r²SCAN", "starting_structure": "a calculated one from the Alexandria database"}, "values": {"plasma_frequency_eV": 7.77, "rms_fermi_velocity_1e5_m_per_s": 9.81, "resistivity_times_mean_free_path_1e-16_ohm_m2": 8.4, "lowest_plasma_frequency_eV": 7.1, "highest_plasma_frequency_eV": 8.49, "resistivity_times_mean_free_path_along_best_axis_1e-16_ohm_m2": 7.39, "resistivity_times_mean_free_path_along_worst_axis_1e-16_ohm_m2": 9.67}, "ground_state": {"method": "r²SCAN", "program": "dft", "energy_above_hull_meV_per_atom": 28, "magnetic_order": "none"}, "notes_on_the_results": {"notes": ["The plasma frequency is 8.49 eV along a, 7.68 along c and 7.10 along b, with a root mean square of 7.77. On their own k-mesh, these sums have 0.31 states per eV and atom at the Fermi level.", "The resistivity times λ is 7.39 × 10⁻¹⁶ Ω m² along a, 8.46 along c and 9.67 along b, with a harmonic mean of 8.40."]}, "run_times": {"this_property": ["r²SCAN single point with band energies (8 atoms, 420 k-points, bands at 128 k-points): 28 s on 4 vCPUs (AMD EPYC).", "r²SCAN single point with band energies, 2 runs (8 atoms, 420 k-points): 16 s (bands at 330 k-points) and 17 s (bands at 320 k-points) on 16 vCPUs (AMD EPYC).", "BoltzTraP2, band interpolation and Boltzmann transport, 2 runs (8 atoms, 6 bands): 13 s (330 irreducible k-points) and 15 s (128 irreducible k-points) on 4 vCPUs (AMD EPYC).", "Together these used 13 vCPU-minutes."]}}